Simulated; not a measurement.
{"formula": "Ba2SrCaPt", "space_group": "P4/mmm", "property": "electric field gradients and quadrupole couplings", "method": {"name": "r²SCAN", "program": "dft", "known_error": "These runs use's own PAW data, which differ from the ground state's."}, "notes": ["The gradients are for atoms at rest. Vzz is the tensor's principal value of largest size. A coupling is the size of eQVzz/h, for the isotope's tabulated quadrupole moment Q (Stone, IAEA, INDC(NDS)-0833, 2021).", "Spin–orbit coupling is left out, which can move the gradients at and beside Pt. In our tests it moved some heavy elements' by next to nothing, and Bi's in Bi₂Se₃ by over half.", "We haven't compared a gradient at Pt with measurement, so the known error doesn't cover it."], "caution": "Some of these results are doubtful; see the notes after them.", "structure": {"cell": {"a": 6.284, "c": 5.83}, "sites": [["Ba", "2e", 0, 0.5, 0.5], ["Sr", "1a", 0, 0, 0], ["Ca", "1c", 0.5, 0.5, 0], ["Pt", "1d", 0.5, 0.5, 0.5]], "relaxed_in": "r²SCAN", "starting_structure": "a calculated one from the Alexandria database"}, "values": {"sites": {"Ba": {"Vzz_1e21_V_per_m2": -9.07, "asymmetry": 0.25, "isotope": "137Ba", "quadrupole_coupling_size_MHz": 51.8, "highest_NQR_line_MHz": 26.1}, "Sr": {"Vzz_1e21_V_per_m2": null}, "Ca": {"Vzz_1e21_V_per_m2": -4.32, "asymmetry": 0.0, "isotope": "43Ca", "quadrupole_coupling_size_MHz": 4.27, "highest_NQR_line_MHz": 0.914}, "Pt": {"Vzz_1e21_V_per_m2": -7.88, "asymmetry": 0.0, "Vzz_axis": "along c (towards a neighbouring Ca)"}}}, "ground_state": {"method": "r²SCAN", "program": "dft", "energy_above_hull_meV_per_atom": null, "magnetic_order": null}, "notes_on_the_results": {"notes": ["In 10²¹ V/m², Vzz comes out as −0.08 (asymmetry 0.00) at Sr. That isn't given as a value, since it changes much with the k-points.", "By Löwdin's projections in the DFT code, Pt's d orbitals hold 9.20 electrons, and dxy + dx²−y² − (dxz + dyz)/2 − dz² is −0.01, with z along the axis of Vzz. These counts move charge from anions to cations, so they compare only between sites with like neighbours, and to about 0.03 electron. A positive imbalance makes Vzz more positive, but uneven p orbitals, which aren't counted, often outweigh it.", "The gradient at Pt is what is left of large parts that cancel.", "At Ba and Ca, a coarser mesh of k-points may change the gradient by up to a quarter, or by 0.04 × 10²¹ V/m² where it is small.", "The remaining notes are on the crystal's structure and ground state.", "We don't give the energy above the hull, which is in doubt."]}, "run_times": {"this_property": ["r²SCAN single point with electric field gradients (5 atoms, 1,694 k-points): 90 s on 4 vCPUs (Intel Xeon).", "r²SCAN single point with electric field gradients on a coarser k-mesh as a check (5 atoms, 784 k-points): 40 s on 4 vCPUs (Intel Xeon).", "r²SCAN single point (5 atoms, 384 k-points): 16 s on 4 vCPUs (AMD EPYC).", "Together these used 9.7 vCPU-minutes."]}}